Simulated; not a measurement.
{"formula": "NbO2", "space_group": "I4_1/a", "property": "lattice thermal conductivity", "of": {"temperature_K": 600}, "method": {"name": "the phonons' Boltzmann equation with three-phonon, four-phonon and isotope scattering, and wave-like tunnelling between branches, on forces from r²SCAN", "program": "The DFT code, phono3py 4.13 and FourPhonon 1.3, with our own scripts for the force constants", "known_error": "In our test of r²SCAN near 300 K on 7 crystals with such strongly damped phonons, it was typically a factor of 1.4 from the measured value, and mostly too low."}, "notes": ["The conductivity is a mean over directions, for the perfect lattice as it is at 0 K, whether or not that survives to this temperature.", "The force constants were fitted to the forces in 58 randomly displaced supercells, with Born charges found by perturbation theory with r²SCAN.", "The strongest bonds set the cubic forces' share, which says little of a loosely held atom.", "The carriers' medians are weighted by the heat that each mode carries, and that of the free path needn't be the product of the other two. These medians follow whichever modes still carry the heat, so more scattering can raise them.", "Branches are counted from the lowest at each wavevector.", "The phonons' mesh has 350 wavevectors, and a listed mode's share of the heat is that of all its equivalent wavevectors together. The modes nearest Γ also stand for the longer waves that the mesh misses, so their shares, and those of the lowest frequencies, depend on the mesh.", "Tunnelling between branches is in the conductivity, and is left out of the shares of the heat and of the medians.", "The grains' walls are taken to scatter every phonon. The values by axis within one grain have the bulk crystal's tunnelling.", "Wavevectors q are in the reciprocal axes of the conventional cell.", "The remaining notes are on the crystal's structure and ground state.", "A crystal with this formula and space group has been made, but this one began from another, predicted structure, and needn't have the same arrangement of atoms."], "caution": "Some of these results are doubtful; see the notes after them.", "values": {"conductivity_W_per_m_K": 4.5, "conductivity_by_axis_W_per_m_K": {"a": 4.0, "b": 4.0, "c": 5.3}, "isotopically_pure_conductivity_W_per_m_K": 4.5, "conductivity_in_100_nm_grains_W_per_m_K": 3.6, "conductivity_by_axis_within_one_100_nm_grain_W_per_m_K": {"a": 3.3, "b": 3.3, "c": 4.3}, "frequency_below_which_heat_is_carried_in_100_nm_grains_cm-1": {"50%": 92, "90%": 255}, "percent_of_heat_by_the_lowest_three_branches_in_100_nm_grains": 61, "lattice_thermal_diffusivity_mm2_per_s": 1.4, "isochoric_heat_capacity_MJ_per_m3_K": 3.28, "heat_carriers": {"median_free_path_nm": 18, "median_speed_km_per_s": 3.6, "median_lifetime_ps": 3.9, "percent_of_heat_capacity_that_carries_half_the_heat": 0.72}, "frequency_below_which_heat_is_carried_cm-1": {"50%": 80, "90%": 221}, "percent_of_heat_by_frequency_cm-1": {"0 to 50": 27, "50 to 100": 41, "100 to 150": 16, "150 to 200": 4, "200 to 250": 4, "250 to 300": 2, "300 to 350": 3, "over 350": 3}, "percent_of_heat_by_branch": {"1": 31, "2": 17, "3": 20, "4": 5, "5": 5, "6": 2, "7 to 72": 20}, "modes_that_carry_the_most_heat": [{"branch": 3, "at": "q = (1/5, 0, 0)", "equivalent_wavevectors": 4, "frequency_cm-1": 49, "speed_km_per_s": 7.0, "lifetime_ps": 14, "percent_of_heat": 5.8}, {"branch": 1, "at": "q = (1/5, 0, 0)", "equivalent_wavevectors": 4, "frequency_cm-1": 28, "speed_km_per_s": 3.9, "lifetime_ps": 38, "percent_of_heat": 4.7}, {"branch": 3, "at": "q = (1/5, 0, 1/7)", "equivalent_wavevectors": 8, "frequency_cm-1": 81, "speed_km_per_s": 7.2, "lifetime_ps": 5.5, "percent_of_heat": 4.5}, {"branch": 1, "at": "q = (1/5, 0, 1/7)", "equivalent_wavevectors": 8, "frequency_cm-1": 40, "speed_km_per_s": 3.8, "lifetime_ps": 17, "percent_of_heat": 3.8}, {"branch": 3, "at": "q = (0, 0, 1/7)", "equivalent_wavevectors": 2, "frequency_cm-1": 65, "speed_km_per_s": 8.0, "lifetime_ps": 8.9, "percent_of_heat": 2.8}, {"branch": 1, "at": "q = (1/5, 1/5, 1/7)", "equivalent_wavevectors": 8, "frequency_cm-1": 42, "speed_km_per_s": 3.4, "lifetime_ps": 15, "percent_of_heat": 2.4}, {"branch": 2, "at": "q = (0, 0, 1/7)", "equivalent_wavevectors": 2, "frequency_cm-1": 32, "speed_km_per_s": 3.9, "lifetime_ps": 28, "percent_of_heat": 2.2}, {"branch": 1, "at": "q = (0, 0, 1/7)", "equivalent_wavevectors": 2, "frequency_cm-1": 32, "speed_km_per_s": 3.9, "lifetime_ps": 28, "percent_of_heat": 2.2}], "heat_capacity_weighted_anharmonic_linewidth_percent_of_frequency": 4.2, "cubic_forces_at_classical_thermal_displacements_percent_of_harmonic": 22, "four_phonon_percent_of_heat_carrying_phonons_scattering": 7, "tunnelling_percent_of_conductivity": 21}, "structure": {"origin_choice": 2, "cell": {"a": 9.688, "c": 5.991}, "sites": [["Nb", "16f", 0.0115, 0.0078, 0.2767], ["O", "16f", 0.1027, 0.4012, 0.0078], ["O", "16f", 0.1094, 0.3851, 0.4868]], "relaxed_in": "r²SCAN", "starting_structure": "a calculated one from the Open Quantum Materials Database"}, "ground_state": {"method": "r²SCAN", "program": "dft", "energy_above_hull_meV_per_atom": 0, "magnetic_order": "none"}, "notes_on_the_results": {"notes": ["The conductivity would be 6% higher without four-phonon scattering, and unchanged in the relaxation-time approximation.", "Our own correction for the longest sound waves, which phono3py's mesh samples poorly, gives 12% of the conductivity.", "Tunnelling isn't calculated again for the mean values without four-phonon scattering, with one isotope of each element and in grains, but is held at 0.93 W/(m K).", "By the fitted force constants, the lowest optical mode at Γ is 74 cm⁻¹, moving the atoms mostly perpendicular to c, with 89% of its kinetic energy on Nb and 11% on O; and the lowest mode of the waves that double the cell, at q = (1/2, 1/2, 0), is 61 cm⁻¹, moving the atoms mostly perpendicular to c, with 82% of its kinetic energy on Nb and 18% on O.", "At 600 K its phonons are strongly damped. Heat then also shifts their frequencies, which is left out, and can change the value by a third or more.", "A separate calculation of its harmonic spectrum, by frozen waves, found no imaginary mode at its own wavevectors.", "The remaining notes are on the crystal's structure and ground state.", "At its size, the gap in r²SCAN is typically 20 to 40% too narrow, by our tests, and can be under half the real one."]}, "run_times": {"this_property": ["Drawing of randomly displaced supercells: 3 s on 4 vCPUs (AMD EPYC).", "r²SCAN single point, 62 runs: from 12 s (72 atoms, 2×2×2 k-mesh) to 50 s (120 atoms, 12 k-points) on 16 vCPUs (AMD EPYC), summing to 30 min.", "r²SCAN DFPT permittivity and Born charges with their ground state (24 atoms, 160 k-points, further k-points of its own for the field's response): 49 s on 16 vCPUs (AMD EPYC).", "phono3py and FourPhonon, phonon Boltzmann transport with three-phonon scattering and randomly sampled four-phonon processes, after a fit of force constants to given forces (24 atoms, 350 three-phonon q-points): 4.2 min on 16 vCPUs (AMD EPYC).", "Together these used 9.4 vCPU-hours."]}}